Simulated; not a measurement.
{"formula": "MgICl", "space_group": "P2_1/m", "property": "refractive index and optical absorption", "method": {"name": "r²SCAN+rVV10 by independent particles, moved to HSE06's gap, without excitons, local fields, phonons or spin–orbit coupling", "program": "dft", "known_error": "In our tests on 54 crystals with direct gaps over 1.2 eV, it missed the refractive index measured below the gap by 3% on average, while Abbe numbers were about a quarter too high, and absorption near the edge was often only half the measured."}, "notes": ["Local fields would lower the index and the absorption most for light polarised perpendicular to its layers. In our tests on four layered semiconductors, that index less the one within the layers was 0.2 to 0.6 too high, so a large birefringence may be half the real one, and a small one many times too small or of the wrong sign. If p, d or f levels of I form a band edge, spin–orbit coupling mixes them, which can shrink the spread between polarisations.", "The onsets rest on HSE06's gap, which is too narrow in such halides, and leave out excitons, which lower a real edge and so take back part of that error. In our tests on five, that gap lay from 1.5 eV under the measured edge of absorption to 0.3 above it.", "The remaining notes are on the crystal's structure and ground state.", "The gap of a halide in r²SCAN+rVV10 is typically 25 to 35% too narrow, by our tests.", "With spin–orbit coupling a gap in r²SCAN+rVV10 is usually too narrow, so it needn't be nearer the real one than the gap without."], "caution": "Some of these results are doubtful; see the notes after them.", "values": {"refractive_index_at_long_wavelengths": 1.88, "electronic_permittivity": 3.54, "refractive_index_at_589_nm": 1.92, "refractive_index_at_589_nm_by_polarisation": {"at 21° from a": 1.91, "at 27° from c": 1.91, "along b": 1.95}, "birefringence_at_long_wavelengths": 0.031, "birefringence_at_589_nm": 0.037, "abbe_number": 30, "onset_of_direct_absorption_at_1_per_μm_eV": 5.05, "onset_above_band_gap_eV": 0.38, "onset_of_direct_absorption_at_10_per_μm_eV": 5.93, "direct_absorption_at_589_nm_per_μm": 0, "efficiency_of_an_ideal_solar_cell_0.5_μm_thick_by_direct_absorption_percent": 0.0}, "structure": {"cell": {"a": 6.672, "b": 3.932, "c": 6.775, "beta": 96.4}, "sites": [["Mg", "2e", 0.2359, 0.25, 0.0033], ["I", "2e", 0.6116, 0.25, 0.2583], ["Cl", "2e", 0.8949, 0.25, 0.8086]], "relaxed_in": "r²SCAN+rVV10", "starting_structure": "a calculated one from the Alexandria database"}, "ground_state": {"method": "r²SCAN+rVV10", "program": "dft", "energy_above_hull_meV_per_atom": 30, "magnetic_order": "none"}, "notes_on_the_results": {"notes": ["Every transition is moved up by 0.38 eV, which makes the least direct gap 4.66 eV, as in HSE06. That is also its band gap.", "The transition across r²SCAN+rVV10's least direct gap, at Γ, is allowed: its Kane energy 2|p|²/m is 1.75 eV, as a mean over polarisations.", "Direct absorption that is under 1 per μm, but can still matter in a thick piece, begins at the least direct gap of 4.66 eV.", "Some polarisation reaches 1 per μm at 4.71 eV, and at 5.70 eV all of them do, a spread of 0.99 eV. The first polarisation lies along b and the last perpendicular to the bc plane, 90° apart.", "Up to 12 eV, the mean ε₂, smoothed by 0.1 eV, has a peak of 7.2 at 7.9 eV.", "Spin–orbit coupling, which is left out, narrows the least direct gap by 0.18 eV, and may move the onsets by as much."]}, "run_times": {"this_property": ["HSE06 single point with band energies (6 atoms, 45 k-points, bands at 8 k-points): 12 s on 16 vCPUs (Intel Xeon).", "r²SCAN+rVV10 single point with independent-particle optics (6 atoms, 100 k-points, 50-point k-mesh for the optics, 66 bands, k·p interpolation between the k-points): 60 s on 4 vCPUs (Intel Xeon).", "r²SCAN+rVV10 single point with independent-particle optics (6 atoms, 100 k-points, 1 k-point for the optics, 16 empty bands): 27 s on 4 vCPUs (Intel Xeon).", "Together these used 9.0 vCPU-minutes."]}}